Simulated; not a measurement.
{"formula": "AuAlTe2", "space_group": "Ibam", "property": "Seebeck coefficient against doping and temperature", "of": {"carriers": "electrons"}, "method": {"name": "Boltzmann equation at a constant relaxation time, on r²SCAN's bands with spin–orbit coupling and without rVV10", "program": "The DFT code and BoltzTraP2 26.3.1", "known_error": "In our only tests with gaps over 1 eV in r²SCAN, on three oxides and TiCoSb, whose gaps reach 2.2 eV, it fell short of all 14 measured coefficients, typically by a third."}, "notes": ["BoltzTraP2 interpolated the bands from 140 k-points that symmetry leaves distinct, and misses further points near the edges by about 1 meV.", "Each mass is that of one parabolic band with as many electrons and the same conductivity or Seebeck coefficient.", "The values without an axis are for grains of all orientations side by side.", "While one sign of carrier conducts, the coefficient depends on how the relaxation time changes with energy, and not on its length. The second set of values has scattering in proportion to the density of states, which in doped crystals missed measurements by more, nearly always falling short, and sometimes had the wrong sign.", "Doping only moves the Fermi level in the static crystal's bands, which is crude at 10²¹ per cm³. Phonon drag and polarons are left out, and whether the crystal can be so doped or so heated isn't calculated.", "The remaining notes are on the crystal's structure and ground state.", "Without spin–orbit coupling, a narrow gap in r²SCAN+rVV10 of a compound of Sb, Te, Hg or Tl can be too wide as well as too narrow."], "caution": "Some of these results are doubtful; see the notes after them.", "values": {"net_doping_per_cm3": [1e+18, 1e+19, 1e+20, 1e+21], "seebeck_coefficient_microvolt_per_K": {"300 K": [-313, -136, -37, null], "600 K": [-405, -215, -74, null], "900 K": [-461, -269, -112, null]}, "seebeck_coefficient_with_scattering_by_density_of_states_microvolt_per_K": {"300 K": [-262, -95, -13, null], "600 K": [-349, -162, -29, null], "900 K": [-399, -208, -48, null]}, "seebeck_coefficient_by_axis_microvolt_per_K": {"a": {"300 K": [-314, -137, -39, null], "600 K": [-407, -217, -77, null], "900 K": [-466, -273, -118, null]}, "b": {"300 K": [-314, -137, -36, null], "600 K": [-405, -215, -71, null], "900 K": [-458, -266, -104, null]}, "c": {"300 K": [-312, -135, -36, null], "600 K": [-402, -212, -72, null], "900 K": [-458, -267, -112, null]}}, "conductivity_over_relaxation_time_1e18_per_ohm_m_s": {"300 K": [0.11, 1.1, 8.7, null], "600 K": [0.11, 1.0, 8.4, null], "900 K": [0.097, 0.94, 7.9, null]}, "conductivity_over_relaxation_time_by_axis_1e18_per_ohm_m_s": {"a": {"300 K": [0.12, 1.2, 9.6, null], "600 K": [0.11, 1.1, 9.3, null], "900 K": [0.1, 1.0, 8.9, null]}, "b": {"300 K": [0.076, 0.74, 5.9, null], "600 K": [0.071, 0.69, 5.6, null], "900 K": [0.065, 0.63, 5.2, null]}, "c": {"300 K": [0.15, 1.4, 11, null], "600 K": [0.13, 1.3, 10, null], "900 K": [0.12, 1.2, 9.7, null]}}, "undoped_seebeck_coefficient_microvolt_per_K": {"600 K": -188, "900 K": -147}, "undoped_seebeck_coefficient_with_scattering_by_density_of_states_microvolt_per_K": {"600 K": -601, "900 K": -434}, "undoped_seebeck_coefficient_by_axis_microvolt_per_K": {"a": {"600 K": -708, "900 K": -494}, "b": {"600 K": -92, "900 K": -89}, "c": {"600 K": 28, "900 K": 11}}, "undoped_conductivity_over_relaxation_time_1e18_per_ohm_m_s": {"600 K": 0.00013, "900 K": 0.0066}, "undoped_conductivity_over_relaxation_time_by_axis_1e18_per_ohm_m_s": {"a": {"600 K": 0.0001, "900 K": 0.0053}, "b": {"600 K": 9.6e-05, "900 K": 0.0047}, "c": {"600 K": 0.0002, "900 K": 0.0098}}, "undoped_carriers_of_each_sign_per_cm3": {"600 K": 760000000000000.0, "900 K": 4.3e+16}, "fermi_level_above_the_conduction_band_bottom_eV": {"300 K": [-0.03, 0.06, 0.28, null], "600 K": [-0.11, 0.02, 0.26, null], "900 K": [-0.22, -0.03, 0.24, null]}, "conductivity_mass_in_electron_masses": {"300 K": [0.25, 0.26, 0.32, null], "600 K": [0.27, 0.28, 0.34, null], "900 K": [0.29, 0.3, 0.36, null]}, "seebeck_mass_in_electron_masses": {"300 K": [0.24, 0.25, 0.27, null], "600 K": [0.25, 0.25, 0.27, null], "900 K": [0.26, 0.27, 0.3, null]}, "highest_power_factor_over_relaxation_time_1e10_W_per_m_K2_s": {"300 K": 2.0, "600 K": 5.4, "900 K": 15}, "doping_at_that_power_factor_per_cm3": {"300 K": 1e+19, "600 K": 3e+19, "900 K": 4e+20}, "seebeck_coefficient_at_that_power_factor_microvolt_per_K": {"300 K": -136, "600 K": -138, "900 K": -82}, "with_a_coefficient_of_at_least_100_microvolt_per_K": {"highest_power_factor_over_relaxation_time_1e10_W_per_m_K2_s": {"900 K": 10}, "doping_at_that_power_factor_per_cm3": {"900 K": 1e+20}, "seebeck_coefficient_at_that_power_factor_microvolt_per_K": {"900 K": -101}}, "gap_of_these_bands_eV": 1.03}, "structure": {"cell": {"a": 7.119, "b": 9.928, "c": 6.623}, "sites": [["Au", "4c", 0, 0, 0], ["Al", "4b", 0.5, 0, 0.25], ["Te", "8j", 0.2004, 0.3496, 0]], "relaxed_in": "r²SCAN+rVV10", "starting_structure": "a calculated one from the Open Quantum Materials Database"}, "ground_state": {"method": "r²SCAN+rVV10", "program": "dft", "energy_above_hull_meV_per_atom": 7, "magnetic_order": "none"}, "notes_on_the_results": {"notes": ["The bands have a gap of 1.03 eV, against a gap of 1.11 eV without spin–orbit coupling.", "Within 0.3 eV of their bottom, the conduction bands have minima at the zone-boundary point k = (0, 1, 0) (one valley). Here k is in the reciprocal axes of the conventional cell. Valleys with a barrier of under 15 meV between them count as one.", "The undoped values hang on the gap, and the coefficient above all on the assumption that electrons and holes have the same relaxation time. At 600 and 900 K they hold only for a perfect crystal, since a real one's defects can outnumber so few carriers. At 600 K the coefficient can be tens of μV/K off, since the sums count no state over 18 kT from the Fermi level. At 300 K the gap is too wide for the sums to give them.", "A null Seebeck coefficient at one doping is where the Fermi level would lie over 0.5 eV beyond the gap, which wasn't calculated.", "The highest power factor is sought among the dopings of 10¹⁷ to 10²¹ per cm³ that give the coefficient the carriers' own sign, and leave the Fermi level within 0.5 eV of the gap. At 900 K it is still rising at one of those limits. At 900 K its coefficient is under 100 μV/K in size, so the carriers' own conduction of heat would leave a poor thermoelectric.", "The remaining notes are on the crystal's structure and ground state.", "Learned potentials relaxed some other structures of this formula and put them higher, and DFT didn't calculate them, so one may still be lower."]}, "run_times": {"this_property": ["r²SCAN single point, 2 runs (8 atoms): 8 s (48 k-points) and 13 s (192 k-points) on 4 vCPUs (AMD EPYC).", "r²SCAN single point with band energies, 2 runs (8 atoms, 48 k-points): 8 s (bands at 4 k-points) and 14 s (bands at 70 k-points) on 4 vCPUs (AMD EPYC).", "r²SCAN+SOC single point with band energies, 4 runs (8 atoms, 48 k-points): from 8 s (bands at 9 k-points) to 18 s (bands at 70 k-points) on 16 vCPUs (AMD EPYC), summing to 52 s.", "BoltzTraP2, band interpolation and Boltzmann transport (8 atoms, 5 bands, 140 irreducible k-points): 9 s on 4 vCPUs (AMD EPYC).", "BoltzTraP2, band interpolation and search for valleys (8 atoms, 5 bands, 140 irreducible k-points): 8 s on 4 vCPUs (AMD EPYC).", "Together these used 18 vCPU-minutes."]}}